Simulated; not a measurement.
{"property": "the formation energy and dipole of a step, from a vicinal face", "crystal": "hcp Co", "terrace": "(0001)", "step": "the open step along [1-100]", "vicinal_face": "(11-24)", "PBEsol_sizes_ang": {"terraces' width": 2.45, "step's period": 4.25, "step's height": 1.98}, "series": ["The open step along [1-100] on Co(0001), by the terraces' width", "The open step along [1-100] between (0001) terraces, on the (11-24) faces of hcp crystals, by the crystal"], "method": "Plane-wave PAW DFT in VASP 6.6.1, in r²SCAN+rVV10, PBEsol, RPBE and LDA, with the dataset Co (made for PBE), a cutoff of 400 eV and 0.3 eV of first-order Methfessel–Paxton smearing, from which the energies are extrapolated to none. In rVV10, b is 11.95. PBEsol relaxed the atoms, keeping their symmetry, until no force passed 0.007 eV/Å, with rough real-space projectors and 32 k-points in the whole zone. Each method's energy is a single point on that structure, stretched to the method's own bulk lattice, on 144 k-points in PBEsol and as dense a mesh in the others. Each slab's energy includes a small correction for the truncation of its Ewald sum. The runs began ferromagnetic, with collinear spins. There is no spin–orbit, zero-point or thermal term. No reconstruction was tried, though some real faces and edges have one.", "definitions": "A vicinal face is a regular staircase of terraces and steps, each one layer high. The step's energy is the face's energy less that of its terraces, for each period or length of step, so it includes the steps' interaction at this spacing. The terraces' part is read from a straight line through the energies of relaxed flat slabs of 4 to 13 layers, whose single points have 2025 k-points, at as many Co atoms for the area projected on the terrace. That fit, and the mean that gives the terrace's work function, weight the thicker slabs more. The crystal's two sorts of layer take turns, so the values are means over the two steps of a cell. The dipole is the fall in the work function from the flat terrace's, times the face's area for each period of step and the vacuum's permittivity, and is positive with its positive end outward. Each slab was cut from the bulk crystal with a centre of inversion, so that its two faces are alike, and no atom is held. Lengths are in Å, and atoms are listed from the outermost in. Neighbours are those within 2.92 Å as cut. An atom's move and the mean change in its distances to them are from the slab as cut. Its d centre is the mean energy of its filled d states, relative to the Fermi level. Its moment is that within its PAW sphere.", "known_errors": "This method missed our check against 13 measured step energies, some of which are free energies at high temperature. r²SCAN+rVV10's median error was 17% (PBEsol 11%, LDA 14%, RPBE 41%), within our mark of 20%, but only 61% of clearly different pairs came in the right order, where we asked for 80%. Its eight values on Cu, Ag, Pt and Pb were all within 20%, and two on TiN(100) within 31%. On Nb(110) it was five times the measured value, whose surface probably held oxygen. Its dipoles were 28% under the measured one on Cu(111), and 76% under on Pt(111). In PBEsol tests, steps' energies on Cu(111), Cu(100), Ru(0001), Mo(110) and Ir(111) stayed within ±1.5% in slabs 16 to 24 Å thick. Al's were up to 17% higher at 18 Å than at 24 Å with a denser k-mesh and wider smearing, and their dipoles were up to 3.5 times as large, or of the other sign. From 24 to 36 Å, four of Al's then stayed within ±3%, though their dipoles still moved by 10 to 28%. One on Ir(110) varied by ±9% from 18 to 30 Å, one on Pb(100) by ±10% from 18 to 24 Å, and one on Pb(111) by ±13% from 18 to 36 Å. On wide terraces of Cu and Ag, a k-mesh 1.7 times as dense each way moved them by 1 to 3%. Relaxing in each method moved those on Cu, Ru, Mo and TiN(100) by at most 0.5%. None of 13 steps found a lower structure when shaken in a cell twice as long. For cobalt, r²SCAN+rVV10 may be unreliable. Unlike PBEsol, RPBE and the LDA, it puts the fcc crystal below the hcp one in our runs, and its energies of steps on fcc Co(100) are 53 to 71% above PBEsol's.", "step_energy_meV_per_period": {"r²SCAN+rVV10": 857, "PBEsol": 946, "RPBE": 759, "LDA": 1013}, "step_energy_meV_per_ang": {"r²SCAN+rVV10": 200.8, "PBEsol": 222.5, "RPBE": 174.3, "LDA": 240.7}, "agreement": "The methods agree on its sign, and their range is 28% of their mean.", "changes_in_PBEsol's_energy_per_period_in_numerical_checks": {"a slab about 13 Å thick in place of 18": "+0 meV (0%)", "a k-mesh about 1.25 times as coarse each way": "+0 meV (0%)", "the two flat slabs of the nearest thicknesses in place of the line through all": "-1 meV (0%)"}, "vicinal_face's_surface_energy_J_per_m2": {"r²SCAN+rVV10": 2.976, "PBEsol": 3.094, "RPBE": 2.314, "LDA": 3.387}, "vicinal_face's_work_function_eV": {"r²SCAN+rVV10": 4.39, "PBEsol": 4.41, "RPBE": 4.11, "LDA": 4.7}, "step_dipole_debye_per_period": {"r²SCAN+rVV10": 0.251, "PBEsol": 0.248, "RPBE": 0.234, "LDA": 0.242}, "change_in_PBEsol's_dipole_on_the_thinner_slab": "+0.014 debye (6%)", "in_PBEsol": {"missing_neighbours_per_period_beyond_the_terraces'": 4.0, "estimate_from_the_terrace's_energy_and_square_roots_of_neighbour_counts_meV_per_period": 1235, "fall_in_the_step's_energy_by_relaxation_meV_per_period": 58, "slab": {"face": "(11-24)", "atoms": {"Co": 36}, "thickness_in_the_terrace's_layers": 9.0, "cell_ang": [[4.25, 0.0, 0.0], [0.0, 6.307, 0.0], [0.0, 0.0, 25.1]], "upper_face's_atoms_that_lack_neighbours": ["Co at 3.94 3.39 18.97; 6 neighbours; moved by +0.04 +0.01 -0.13; bonds -2.8%; d centre -2.08 eV; 1.91 μB", "Co at 2.44 0.24 18.97; 6 neighbours; moved by -0.04 +0.01 -0.13; bonds -2.8%; d centre -2.08 eV; 1.91 μB", "Co at 1.78 2.44 18.32; 9 neighbours; moved by +0.00 +0.01 -0.01; bonds -0.9%; d centre -2.07 eV; 1.69 μB", "Co at 0.35 5.60 18.32; 9 neighbours; moved by +0.00 +0.01 -0.01; bonds -0.9%; d centre -2.07 eV; 1.69 μB", "Co at 3.92 1.46 17.62; 11 neighbours; moved by +0.02 -0.01 +0.06; bonds -0.3%; d centre -2.23 eV; 1.62 μB", "Co at 2.46 4.62 17.62; 11 neighbours; moved by -0.02 -0.01 +0.06; bonds -0.3%; d centre -2.23 eV; 1.62 μB"]}}, "terrace's_surface_energy_J_per_m2": {"r²SCAN+rVV10": 2.528, "PBEsol": 2.523, "RPBE": 1.865, "LDA": 2.764}, "terrace's_work_function_eV": {"r²SCAN+rVV10": 5.08, "PBEsol": 5.11, "RPBE": 4.74, "LDA": 5.39}, "bulk_lattices_ang": {"r²SCAN+rVV10": {"a": 2.465, "c": 4.004}, "PBEsol": {"a": 2.454, "c": 3.961}, "RPBE": {"a": 2.514, "c": 4.067}, "LDA": {"a": 2.43, "c": 3.918}}, "bulk_moments_muB": {"r²SCAN+rVV10": 1.8, "PBEsol": 1.59, "RPBE": 1.66, "LDA": 1.51}, "run_times": ["r²SCAN+rVV10 fit of a bulk lattice, in VASP (2 atoms): 2,502 s on 16 vCPUs (AMD EPYC).", "PBEsol fit of a bulk lattice, in VASP (2 atoms): 775 s on 16 vCPUs (AMD EPYC).", "RPBE fit of a bulk lattice, in VASP (2 atoms): 839 s on 16 vCPUs (AMD EPYC).", "LDA fit of a bulk lattice, in VASP (2 atoms): 757 s on 16 vCPUs (AMD EPYC).", "PBEsol relaxation of a slab, in VASP (36 atoms): 583 s on 32 vCPUs (AMD EPYC).", "r²SCAN+rVV10 single point of a slab, in VASP (36 atoms): 5,114 s on 32 vCPUs (AMD EPYC).", "PBEsol relaxation of a slab, in VASP, 11 runs (4 to 26 atoms): 92 to 973 s each on 16 vCPUs (AMD EPYC).", "r²SCAN+rVV10 single point of a slab, in VASP, 11 runs (4 to 13 atoms): 353 to 4,130 s each on 16 vCPUs (AMD EPYC, Intel Xeon).", "PBEsol single point of a slab, in VASP, 2 runs (36 atoms): 1,388 to 1,568 s each on 32 vCPUs (AMD EPYC).", "PBEsol single point of a slab, in VASP, 12 runs (4 to 26 atoms): 109 to 1,658 s each on 16 vCPUs (AMD EPYC).", "RPBE single point of a slab, in VASP (36 atoms): 2,587 s on 32 vCPUs (Intel Xeon).", "RPBE single point of a slab, in VASP, 11 runs (4 to 13 atoms): 114 to 1,764 s each on 16 vCPUs (AMD EPYC).", "LDA single point of a slab, in VASP (36 atoms): 8,333 s on 32 vCPUs (AMD EPYC).", "LDA single point of a slab, in VASP, 11 runs (4 to 13 atoms): 99 to 1,469 s each on 16 vCPUs (AMD EPYC)."]}